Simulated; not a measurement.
{"formula": "Ba3Dy2P4S16", "space_group": "Pbcn", "property": "relaxed structure and ground state", "method": {"name": "SCAN", "program": "VASP 6.6.1", "in_general": "The crystal is relaxed with density functional theory in VASP, a plane-wave PAW code, using SCAN, a meta-GGA functional, with spin. DFT starts from a learned potential's guess (PET-MAD or PET-OMat) where that lies near the starting structure, and from the starting structure too where the guess goes far. A few collinear magnetic orders are tried wherever a moment survives, and the relaxation keeps the starting symmetry unless such an order lowers it. All this is at 0 K, for perfectly ordered crystals, without zero-point energy, spin–orbit coupling, a Hubbard U or long-range dispersion forces. VASP gives the energies, forces and stresses, and our own optimiser moves the atoms and the cell, with the stress corrected for the finite cutoff.", "caveats": ["Holding 4f in the core can leave false steps in formation energy against La and Lu, which keep it in the valence. We haven't measured them in SCAN. A frozen 4f shell overstates the lanthanides' contraction. In our r²SCAN tests against measured cells, insulators' volumes were typically 2% too large with Pr or Nd and 1 to 2% too small with Dy to Tm, against 0.5% too large with Y, La or Lu.", "Our PAW files hold the 4f electrons of Dy in the core, as those of a trivalent ion, so its 4f moments and levels are left out unless a method treats that shell by name."]}, "notes": ["Dy is calculated as trivalent, with its 4f electrons held in the core, so their moment and levels are left out.", "Holding 4f in the core can leave false steps in formation energy against La and Lu, which keep it in the valence. We haven't measured them in SCAN. A frozen 4f shell overstates the lanthanides' contraction. In our r²SCAN tests against measured cells, insulators' volumes were typically 2% too large with Pr or Nd and 1 to 2% too small with Dy to Tm, against 0.5% too large with Y, La or Lu."], "structure": {"cell": {"a": 19.222, "b": 10.304, "c": 12.671}, "sites": [["Ba", "4c", 0, 0.1171, 0.25], ["Ba", "8d", 0.2268, 0.2106, 0.6094], ["Dy", "8d", 0.0735, 0.3723, 0.8876], ["P", "8d", 0.1025, 0.4947, 0.14], ["P", "8d", 0.1307, 0.0633, 0.9523], ["S", "8d", 0.0165, 0.3878, 0.0991], ["S", "8d", 0.0321, 0.1211, 0.9157], ["S", "8d", 0.0688, 0.321, 0.6707], ["S", "8d", 0.1465, 0.0704, 0.1127], ["S", "8d", 0.1494, 0.1149, 0.3953], ["S", "8d", 0.1518, 0.4322, 0.269], ["S", "8d", 0.167, 0.4945, 0.5142], ["S", "8d", 0.1914, 0.2082, 0.8864]], "relaxed_in": "SCAN", "starting_structure": "a measured one from the Crystallography Open Database", "before_relaxation": {"space_group": "Pbcn", "cell": {"a": 19.112, "b": 10.265, "c": 12.602}, "sites": [["Ba", "4c", 0, 0.1194, 0.25], ["Ba", "8d", 0.2277, 0.2107, 0.6114], ["Dy", "8d", 0.0734, 0.3718, 0.887], ["P", "8d", 0.1025, 0.495, 0.1398], ["P", "8d", 0.1312, 0.0615, 0.9513], ["S", "8d", 0.0157, 0.3867, 0.0996], ["S", "8d", 0.0315, 0.1185, 0.9146], ["S", "8d", 0.0692, 0.3189, 0.6683], ["S", "8d", 0.1469, 0.0691, 0.1131], ["S", "8d", 0.1502, 0.1175, 0.3944], ["S", "8d", 0.1525, 0.433, 0.2695], ["S", "8d", 0.1681, 0.4938, 0.514], ["S", "8d", 0.1925, 0.207, 0.8854]]}}, "values": {"volume_Å3_per_atom": 25.1, "density_g_per_cm3": 3.64, "formation_energy_eV_per_atom": -1.387, "band_gap_eV": 2.75, "least_direct_gap_eV": 2.76, "magnetic_order_without_4f_moments": "none"}, "measured": ["The calculation began from the structure of COD 4000670 (Klawitter et al., Chemistry of Materials, 2005, doi:10.1021/cm051860n)."], "notes_on_the_results": {"notes": ["Relaxed Ba₃Dy₂P₄S₁₆: space group Pbcn, 100 atoms in the primitive cell, 25.10 Å³ per atom, 3.64 g/cm³", "Neighbours: Ba1 has 8 S at 3.29 to 3.41 Å [distorted BaS₈ cube]. Ba2 has 9 S at 3.25 to 3.58 Å. Dy has 8 S at 2.73 to 3.02 Å. P1 and P2 have 4 S at 2.00 to 2.07 Å. S1 and S3 have 1 P at 2.04 to 2.05 Å, 2 Dy at 2.80 to 3.02 Å and 1 Ba at 3.33 to 3.40 Å. S2 and S6 have 1 P at 2.00 to 2.04 Å, 1 Dy at 2.73 to 2.93 Å and 1 Ba at 3.29 to 3.42 Å. S4 has 1 P at 2.06 Å and 3 Ba (1 at 3.28, 1 at 3.32 and 1 at 3.34 Å). S5 has 1 P at 2.01 Å and 2 Ba at 3.25 and 3.41 Å. S7 and S8 have 1 P at 2.02 to 2.07 Å, 1 Dy at 2.77 to 2.83 Å and 2 Ba at 3.25 to 3.58 Å. The shortest Ba–P distance is 3.88 Å.", "Formation energy: −1.387 eV per atom, from bcc Ba (space group Im-3m), hcp Dy (space group P6_3/mmc, with weak ferromagnetic 5d moments in SCAN), black P (space group Cmce; measured enthalpies usually start from red P or else from white P, which lies higher) and orthorhombic S₈ (space group Fddd).", "Magnetism: no moments survive from a start with parallel spins. Dy's 4f moment is left out, since its 4f electrons are held in the core.", "Band gap (SCAN): 2.75 eV, indirect, from Γ to a point near k = (0.03, 0.27, 0.27). At their nearest, the two edges' k-points lie 0.21 Å⁻¹ apart. The least direct gap is 2.76 eV, at a point near k = (0, 0, 0.22). Here k is in the reciprocal axes of the conventional cell."]}, "run_times": {"this_calculation": ["The learned potential PET-OMat, first guess at the structure, which DFT may not use (100 atoms): 16 s on 4 vCPUs (AMD EPYC).", "VASP, SCAN single point, 2 runs (100 atoms): 40 min (4 k-points, spin-polarised, light settings) and 1.8 h (12 k-points) on 16 vCPUs (AMD EPYC).", "The learned potential PET-OMat, finite-difference Hessian to precondition DFT's relaxation (100 atoms): 28 s on 4 vCPUs (AMD EPYC).", "VASP, SCAN relaxation (100 atoms, 4 k-points, 9 steps): 2.1 h on 32 vCPUs (AMD EPYC).", "VASP, SCAN single point with band energies (100 atoms, 4 k-points, bands at 73 k-points): 5.6 h on 16 vCPUs (AMD EPYC).", "Together these used 197 vCPU-hours."]}}